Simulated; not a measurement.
{"formula": "Co6AgP4", "space_group": "P-6m2", "property": "magnetic ground state among collinear orders", "method": {"name": "r²SCAN", "program": "dft", "known_error": "On metals of V to Ni other than oxides and halides in our tests, it told rightly whether a magnet has a net moment or is an antiferromagnet in 82 of 96, made strong magnets' net moments 14% too large on average, and gave moments to 13 of 22 that have no magnetic order. Its competing phases and elements may have used any of our builds. Put on one zero, their energies agreed within 0.13 meV per atom in nine of ten, but about one magnetic run in fifty ended in another state."}, "notes": ["The moments are spins alone, and a site's is that within a sphere whose radius is about 0.4 of its atom's shortest bond.", "A label such as Co1 counts that element's sites, in the structure's order.", "r²SCAN puts the magnetic metals Cr, Fe and Co too low in energy beside many of their compounds, so one that has been made can seem unstable, most of all where that element is among its competing phases.", "Plain r²SCAN's moments in the antiferromagnetic metals that we tested were about right where the measured ones are large, but 1 to 2 μB too high where those are about 2 μB or less. Plain r²SCAN also gives moments, small or large, to many metals that have no magnetic order."], "caution": "Some of these results are doubtful; see the notes after them.", "structure": {"cell": {"a": 6.553, "c": 3.316}, "sites": [["Co", "3j", 0.5362, 0.4638, 0], ["Co", "3k", 0.1981, 0.8019, 0.5], ["Ag", "1a", 0, 0, 0], ["P", "1c", "1/3", "2/3", 0], ["P", "3k", 0.8131, 0.1869, 0.5]], "relaxed_in": "r²SCAN", "starting_structure": "a calculated one from the Open Quantum Materials Database"}, "values": {"magnetic_order": "antiferromagnetic", "kind_of_order_is_decided_in_this_method": true, "net_moment_μB_per_formula_unit": 0.0, "site_moments_μB": {"Co1": [0.56, -0.56, 0.46, -0.46]}, "list_of_orders": [{"order": "the ground state's order (spins opposed in all of the Co1–Co1 pairs at 3.31 Å and 2/3 at 3.99 Å)", "energy_meV_per_magnetic_atom": -4.1}, {"order": "parallel spins (0.4 μB on Co)", "energy_meV_per_magnetic_atom": 0}, {"order": "spins opposed in none of the Co1–Co1 pairs at 3.31 Å and 2/3 at 3.99 Å", "energy_meV_per_magnetic_atom": 1.5}, {"order": "spins opposed in all of the Co1–Co1 pairs at 3.31 Å and none at 3.99 Å", "energy_meV_per_magnetic_atom": 5.8}]}, "ground_state": {"method": "r²SCAN", "program": "dft", "energy_above_hull_meV_per_atom": 56}, "notes_on_the_results": {"notes": ["By their coarse meshes of k-points, the list's energies can be several meV off.", "Spins are parallel out to 2.56 Å, and opposed in all of the Co1–Co1 pairs at 3.32 Å and in 2/3 at 3.99 Å. The spins form (101) layers 1.1 to 1.7 Å apart, two up and two down.", "This is the lowest state found from seven collinear starts. The list's distances and energies, per magnetic atom, are from rougher runs with fewer k-points, on the structure relaxed from parallel spins. With the two compared states relaxed and with the full k-points, this state lies 5.0 meV per magnetic atom below parallel spins. The list leaves out the state without moments, which lies at +21. The atoms that count as magnetic here are half of the Co."]}}